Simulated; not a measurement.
{"formula": "Ba2Mg6ZnAl", "space_group": "R-3m", "property": "Bader charges", "method": {"name": "r²SCAN, with Bader's analysis of the density", "program": "our DFT code", "known_error": "In our tests on over 100 crystals, our DFT code's and VASP's mean charges of an element differed by 0.01 e in the median, and by about 0.3 e at most, in perchlorates, where our DFT code's match a calculation with all the electrons."}, "notes": ["A Bader charge is not an oxidation state: in a salt it's usually smaller, and in an alloy it also counts how the atoms share the space.", "Our own script averages the atoms' charges, and gives any maximum of the density on a bond between two like atoms of a non-metal or metalloid to those atoms.", "Electrons between the atoms, as in an electride, count as an atom's unless the density has a maximum there."], "values": {"mean_charges_e": {"Ba": 1.1, "Mg": 0.95, "Zn": -3.9, "Al": -3.99}, "mean_basin_volumes_Å3": {"Ba": 34.9, "Mg": 15.0, "Zn": 61.8, "Al": 71.0}}, "structure": {"cell": {"a": 7.254, "c": 19.267}, "sites": [["Ba", "6c", 0, 0, 0.2084], ["Mg", "18h", 0.1393, 0.8607, 0.617], ["Zn", "3a", 0, 0, 0], ["Al", "3b", 0, 0, 0.5]], "relaxed_in": "r²SCAN", "starting_structure": "a calculated one from the Alexandria database"}, "ground_state": {"method": "r²SCAN", "program": "our DFT code", "energy_above_hull_meV_per_atom": 71, "magnetic_order": "none"}, "run_times": {"this_property": ["Our DFT code, r²SCAN single point with Bader charges (10 atoms, 7×7×7 k-mesh): 15 s on 4 vCPUs (AMD EPYC)."]}}